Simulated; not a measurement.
{"formula": "PdC6N4H8Cl2", "space_group": "P-1", "property": "Bader charges", "method": {"name": "r²SCAN+rVV10, with Bader's analysis of the density", "program": "our DFT code", "known_error": "In our tests on over 100 crystals, our DFT code's and VASP's mean charges of an element differed by 0.01 e in the median, and by about 0.3 e at most, in perchlorates, where our DFT code's match a calculation with all the electrons."}, "notes": ["Sites are numbered by element in the order of the structure's list, and are given only where an element's atoms differ by 0.05 e or more.", "A Bader charge is not an oxidation state: in a salt it's usually smaller, and in an alloy it also counts how the atoms share the space.", "Our own script averages the atoms' charges, and gives any maximum of the density on a bond between two like atoms of a non-metal or metalloid to those atoms.", "The remaining notes are on the crystal's structure and ground state.", "In a crystal of molecules, the gap in r²SCAN+rVV10 was typically 35 to 45% narrower than by G₀W₀ in our tests."], "caution": "The crystal's structure or ground state is in some doubt; see the notes after the results.", "structure": {"cell": {"a": 3.798, "b": 7.124, "c": 8.642, "alpha": 93.48, "beta": 101.39, "gamma": 91.6}, "sites": [["Pd", "1a", 0, 0, 0], ["C", "2i", 0.2908, 0.7707, 0.5873], ["C", "2i", 0.388, 0.6131, 0.6692], ["C", "2i", 0.4681, 0.9223, 0.6842], ["N", "2i", 0.3381, 0.1393, 0.1835], ["N", "2i", 0.3916, 0.3273, 0.1948], ["H", "2i", 0.1185, 0.776, 0.4726], ["H", "2i", 0.2694, 0.4031, 0.1048], ["H", "2i", 0.3197, 0.4653, 0.6432], ["H", "2i", 0.4659, 0.0707, 0.6679], ["Cl", "2i", 0.0294, 0.7303, 0.1386]], "relaxed_in": "r²SCAN+rVV10", "starting_structure": "a measured one from the Crystallography Open Database"}, "values": {"mean_charges_e": {"Pd": 0.79, "C": 0.3, "N": -0.8, "H": 0.22, "Cl": -0.57}, "charges_of_unlike_sites_e": {"C1": -0.01, "C2": 0.43, "C3": 0.48, "N1": -0.74, "N2": -0.85, "H1": 0.1, "H2": 0.52, "H3": 0.13, "H4": 0.13}, "mean_basin_volumes_Å3": {"Pd": 18.1, "C": 10.9, "N": 11.4, "H": 5.1, "Cl": 29.3}}, "ground_state": {"method": "r²SCAN+rVV10", "program": "our DFT code", "energy_above_hull_meV_per_atom": 268, "magnetic_order": "none"}, "notes_on_the_results": {"notes": ["The remaining notes are on the crystal's structure and ground state.", "Its volume ends 6% smaller and its cell's a ends 7% shorter than in the measured structure from which it began. The calculation leaves out thermal and zero-point expansion."]}, "run_times": {"this_property": ["Our DFT code, r²SCAN+rVV10 single point with Bader charges (21 atoms, 180 k-points): 15 s on 16 vCPUs (AMD EPYC)."]}}